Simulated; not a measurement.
{"formula": "Zr4Ti2Zn3C3", "space_group": "C2/c", "property": "plasma frequency and Fermi velocity", "method": {"name": "r²SCAN", "program": "The DFT code and BoltzTraP2 26.3.1", "known_error": "In our tests on 28 metals, its plasma frequencies missed the measured ones by 13% in the median and were mostly too high, most of all in the magnets Fe and FeSn, at 1.7 and 2.6 times the measured."}, "notes": ["BoltzTraP2 interpolated the bands from 1214 irreducible k-points. The sums over the Fermi surface are at 300 K, without spin–orbit coupling. The plasma frequency is Drude's, unscreened. All electrons are taken to have one mean free path λ, which isn't calculated. Correlations that make electrons heavier are left out."], "structure": {"cell": {"a": 9.719, "b": 5.609, "c": 14.137, "beta": 103.49}, "sites": [["Zr", "8f", 0.1167, 0.079, 0.0969], ["Zr", "8f", 0.2147, 0.0854, 0.4029], ["Ti", "8f", 0.0599, 0.4146, 0.9244], ["Zn", "4e", 0, 0.848, 0.25], ["Zn", "8f", 0.1321, 0.4518, 0.2501], ["C", "4c", 0.25, 0.25, 0], ["C", "8f", 0.0815, 0.2556, 0.5]], "relaxed_in": "r²SCAN", "starting_structure": "a calculated one from the Open Quantum Materials Database"}, "values": {"plasma_frequency_eV": 2.56, "rms_fermi_velocity_1e5_m_per_s": 2.67, "resistivity_times_mean_free_path_1e-16_ohm_m2": 21.9, "lowest_plasma_frequency_eV": 1.55, "highest_plasma_frequency_eV": 3.01, "resistivity_times_mean_free_path_along_best_axis_1e-16_ohm_m2": 16.4, "resistivity_times_mean_free_path_along_worst_axis_1e-16_ohm_m2": 48.6}, "ground_state": {"method": "r²SCAN", "program": "dft", "energy_above_hull_meV_per_atom": 76, "magnetic_order": "none"}, "notes_on_the_results": {"notes": ["The plasma frequency is 3.01 eV along b, 2.85 along a and 1.55 normal to the ab plane, with a root mean square of 2.56. On their own k-mesh, these sums have 0.55 states per eV and atom at the Fermi level.", "The resistivity times λ is 16.4 × 10⁻¹⁶ Ω m² along b, 18.0 along a and 48.6 normal to the ab plane, with a harmonic mean of 21.9."]}, "run_times": {"this_property": ["r²SCAN single point with band energies, 8 runs (24 atoms, 144 k-points): from 32 s (bands at 61 k-points) to 1.9 min (bands at 607 k-points) on 16 vCPUs (Intel Xeon), summing to 12 min.", "BoltzTraP2, band interpolation and Boltzmann transport, 4 runs (24 atoms): from 2 s (11 bands, 61 irreducible k-points) to 8 s (12 bands, 1,214 irreducible k-points) on 4 vCPUs (AMD EPYC), summing to 15 s.", "Together these used 3.1 vCPU-hours."]}}